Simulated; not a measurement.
{"formula": "PaHTe", "space_group": "P-6m2", "property": "relaxed structure and formation energy", "method": {"name": "r²SCAN", "program": "dft", "known_error": "On compounds of Pa to Cm in our tests, with or without rVV10, it missed over 50 measured formation enthalpies by 0.07 to 0.08 eV per atom and 147 volumes by 2.2% on average. Its competing phases and elements may have used any of our builds. Put on one zero, their energies agreed within 0.13 meV per atom in nine of ten, but about one magnetic run in fifty ended in another state."}, "notes": ["A learned potential took the relaxation's first steps, and DFT finished it. No distortion of lower symmetry was looked for, except any that an order of spins or orbitals brings, so the crystal may be unstable against one.", "The values with spin–orbit coupling rest on a further run, with no atom moved and the spins started along c. All the others leave it out. With Pa to Cm we haven't tested the coupling's effect on the formation energy against measurement, and it can differ much between functionals and between programs.", "The hull is built from a list of measured and predicted phases of these elements, in the same method. Most of those were relaxed by a learned potential and then loosely by DFT, which in a few left the potential's cell as it was.", "In our tests the cohesive energies of Th to Cm missed by up to 1 eV per atom.", "The formation energy leaves out zero-point energy, which matters with so much hydrogen.", "Our list of phases has no other structure of this formula, so none was compared.", "Few compounds of Pa have been made, so a missing competing phase is likelier than usual.", "A partly filled 5f shell has several states in r²SCAN, and a calculation can end in one that is up to 0.1 eV per atom above the lowest, with another gap and another ranking of the magnetic orders. In our tests, r²SCAN's volumes for metals with moments on uranium, plutonium or americium ran from 6% too small to 15% too large.", "Protactinium has no stable isotope, so this crystal is radioactive.", "r²SCAN can give a metal moments that are too large, or that the real one lacks, and can choose the wrong order."], "caution": "Some of these results are doubtful; see the notes after them.", "structure": {"cell": {"a": 4.021, "c": 4.421}, "sites": [["Pa", "1a", 0, 0, 0], ["H", "1c", "1/3", "2/3", 0], ["Te", "1f", "2/3", "1/3", 0.5]], "relaxed_in": "r²SCAN", "before_relaxation": {"source": "a calculated one from the Alexandria database", "space_group": "P-6m2", "cell": {"a": 3.969, "c": 4.352}, "sites": [["Pa", "1a", 0, 0, 0], ["H", "1c", "1/3", "2/3", 0], ["Te", "1f", "2/3", "1/3", 0.5]]}}, "values": {"formation_energy_eV_per_atom": -0.841, "energy_above_hull_meV_per_atom": 0, "cohesive_energy_eV_per_atom": 4.5, "band_gap_eV": 0.0, "states_at_fermi_level_per_eV_per_atom": 0.22, "unenhanced_sommerfeld_coefficient_mJ_per_K2_per_mol_of_atoms": 0.52, "density_g_per_cm3": 9.65, "volume_Å3_per_atom": 20.63, "magnetic_order": "antiferromagnetic", "kind_of_order_is_decided_in_this_method": true, "net_moment_μB_per_formula_unit": 0.0, "formation_energy_with_spin_orbit_eV_per_atom": -0.828, "band_gap_with_spin_orbit_eV": 0.0, "states_at_fermi_level_with_spin_orbit_per_eV_per_atom": 0.25, "dimensions_of_bonding": 3, "is_polar": false, "nearest_neighbours_Å": {"Pa–H": 2.32, "Pa–Te": 3.21}, "neighbours": {"Pa": "3 H at 2.32 Å and 6 Te at 3.21 Å [PaH₃Te₆ tricapped trigonal prism]", "H": "3 Pa at 2.32 Å", "Te": "6 Pa at 3.21 Å"}, "lowest_mixture_of_other_formulas": [{"formula": "PaH2Te", "space_group": "Pmmn", "share_of_atoms": 0.542, "formation_energy_eV_per_atom": -0.755, "structure_is_by_analogy": true}, {"formula": "Pa2HTe3", "space_group": "Pnma", "share_of_atoms": 0.375, "formation_energy_eV_per_atom": -0.989, "structure_is_from": "Alexandria"}, {"formula": "Pa7Te", "space_group": "Fm-3m", "share_of_atoms": 0.083, "formation_energy_eV_per_atom": -0.237, "structure_is_from": "Alexandria"}], "energy_above_that_mixture_meV_per_atom": -42}, "notes_on_the_results": {"notes": ["The states at the Fermi level are averaged over about 0.1 eV. Its bands overlap so little that this average may be what gives it most of them, so they and the Sommerfeld coefficient are only rough.", "Through its 3 H and 6 Te, Pa shares faces with 8 Pa, and corners with 12 Pa.", "The formation energy is relative to tetragonal Pa, H₂ molecules and trigonal Te.", "The relaxed crystal is itself among the listed phases, one from Alexandria.", "The moments on protactinium are the spins alone, without the orbital moment, which opposes the spin and is usually as large or larger. The real moments on protactinium, and their order, may be quite different, and in many such metals they vanish.", "It has no gap, as the valence and conduction bands overlap, by at least 0.18 eV. DFT can miss strong correlation in the 5f bands of protactinium, so the real states at the Fermi level may be quite different.", "With spin–orbit coupling it has no gap, as the valence and conduction bands overlap by at least 0.26 eV. Without it there is none, as they overlap by at least 0.18 eV. The two overlaps come from different k-points, so a change in them needn't all be the coupling's."]}, "run_times": {"relaxation_and_ground_state": ["The learned potential PET-MAD, first guess at the structure, which DFT may not use (3 atoms): 13 s on 4 vCPUs (AMD EPYC).", "r²SCAN single point, 10 runs: from 6 s (3 atoms, 648 k-points, light settings) to 26 s (6 atoms, 864 k-points, spin-polarised) on 4 vCPUs (Intel Xeon), summing to 2.4 min.", "r²SCAN single point, 2 runs (12 atoms, 288 k-points, spin-polarised, light settings): 18 to 22 s each on 16 vCPUs (Intel Xeon).", "r²SCAN relaxation (3 atoms, 900 k-points, spin-polarised, 6 steps): 24 s on 4 vCPUs (Intel Xeon).", "r²SCAN relaxation, 3 runs (spin-polarised): from 10 s (6 atoms, 405 k-points, 4 steps) to 19 s (12 atoms, 168 k-points, 5 steps) on 16 vCPUs, summing to 41 s.", "r²SCAN single point with band energies, 2 runs (6 atoms, 864 k-points, spin-polarised): 14 s (bands at 158 k-points) and 25 s (bands at 476 k-points) on 16 vCPUs (Intel Xeon).", "r²SCAN single point with band energies, 2 runs (6 atoms, 864 k-points, spin-polarised): 19 s (bands at 8 k-points) and 22 s (bands at 12 k-points) on 4 vCPUs (Intel Xeon).", "r²SCAN single point with density of states (6 atoms, 196 k-points, 1,568-point k-mesh for the density of states, spin-polarised): 17 s on 4 vCPUs (Intel Xeon).", "r²SCAN+SOC single point with density of states (6 atoms, 196 k-points, 1,568-point k-mesh for the density of states): 18 s on 16 vCPUs (Intel Xeon).", "r²SCAN+SOC single point with band energies (6 atoms, 196 k-points, bands at 10 k-points): 25 s on 4 vCPUs (Intel Xeon).", "Together these used 54 vCPU-minutes."]}}